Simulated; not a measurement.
{"formula": "CsPuSiS4", "space_group": "P-1", "property": "orbital make-up of the electronic states", "method": {"name": "r²SCAN+rVV10, with Löwdin's projections of the states", "program": "our DFT code", "known_error": "In our tests on 61 crystals, our DFT code and VASP agreed within 0.05 eV on a centre and 1 point on a share nine times in ten, but another choice of orbitals often changes a share by 10 to 60% of itself, and typically moves a centre by 0.1 eV, or by 0.3 for an early metal's d and 0.7 for a metal's p."}, "notes": ["Our DFT code projects the states on free atoms' orbitals, made orthogonal by Löwdin's method, and our own script averages over energy, so counts and shares are approximate.", "A shell's centre is the mean energy of the middle 80% of its filled states, over all its element's atoms, and its marks are the means around their 10% and 90% points. Its count includes its share of the bonds, so a formally empty shell has one too.", "Energies are from the valence-band top, and states are counted down to −12 eV, or −17 for Cs 5p, Pu 6d, Si 3p and S 3p. A shell may have gaps between its marks, so its centre is a mean and needn't be a level. Weight in a distant band can pull a mark far out, and the centre too.", "In reality the 5f states of Pu are much changed by spin–orbit coupling and by correlation, which are left out, so their figures are only a rough guide.", "The shares of the highest filled and the lowest empty state are means over any states that are degenerate with them. Those within 0.3 eV can differ, since a flatter band nearby can outweigh that state.", "The rest of the states lies in shells that aren't named, such as most elements' outer s, or in no orbital, as between the atoms. Most metals' empty p shells aren't projected on, so their neighbours' counts and shares take in part of that weight.", "The empty d shell of Cs isn't projected on, so the other atoms' shares take in part of that weight.", "The d shell of Pu is wide enough to take in part of the neighbours' states, so its weight in the filled states can be too high.", "These states are calculated without spin–orbit coupling, which would split Cs 5p.", "The remaining notes are on the crystal's structure and ground state.", "A partly filled 5f shell has several states in r²SCAN, and a calculation can end in one that is up to 0.1 eV per atom above the lowest, with another gap and another ranking of the magnetic orders. An order of the 5f electrons can distort a crystal far more here than it really does: in our tests it strained a cubic one by 3.5%.", "r²SCAN puts the filled 5f levels of plutonium too high and the empty ones too low, so the real gap may be much wider than r²SCAN's.", "With spin–orbit coupling a gap in r²SCAN+rVV10 is usually too narrow, so it needn't be nearer the real one than the gap without.", "r²SCAN+rVV10 can choose the wrong magnetic order, or give one to a crystal that really has none."], "caution": "The crystal's structure or ground state is in some doubt; see the notes after the results.", "values": {"filled_shells": {"Cs 5p": {"electrons_per_atom": 6.0, "centre_eV": -8.45, "lower_mark_eV": -8.6, "upper_mark_eV": -8.0}, "Pu 6d": {"electrons_per_atom": 1.9, "centre_eV": null, "lower_mark_eV": null, "upper_mark_eV": -1.9}, "Pu 5f": {"electrons_per_atom": 5.3, "centre_eV": -0.63, "lower_mark_eV": -2.0, "upper_mark_eV": -0.1}, "Si 3p": {"electrons_per_atom": 2.2, "centre_eV": null, "lower_mark_eV": null, "upper_mark_eV": -3.9}, "S 3p": {"electrons_per_atom": 4.7, "centre_eV": -2.88, "lower_mark_eV": -5.4, "upper_mark_eV": -1.5}}, "shares_within_0.3_eV_of_the_valence_band_top_percent": {"Pu 5f": 92, "S 3p": 6, "Pu 6d": 1, "the rest": 1}, "shares_within_0.3_eV_of_the_conduction_band_bottom_percent": {"Pu 5f": 89, "S 3p": 6, "Pu 6d": 2, "the rest": 2}, "shares_of_the_highest_filled_state_percent": {"Pu 5f": 88, "S 3p": 10, "Pu 6d": 1, "the rest": 1}, "shares_of_the_lowest_empty_state_percent": {"Pu 5f": 94, "S 3p": 3, "Pu 6d": 2, "the rest": 1}, "other_spins_edge_below_the_valence_band_top_eV": 1.13, "other_spins_edge_above_the_conduction_band_bottom_eV": 1.6, "top_and_bottom_have_opposite_spins": false}, "structure": {"cell": {"a": 6.428, "b": 6.71, "c": 9.349, "alpha": 89.77, "beta": 70.76, "gamma": 84.72}, "sites": [["Cs", "2i", 0.2249, 0.2501, 0.0631], ["Pu", "2i", 0.2694, 0.2873, 0.5438], ["Si", "2i", 0.2912, 0.7468, 0.329], ["S", "2i", 0.0912, 0.7633, 0.1905], ["S", "2i", 0.0943, 0.7249, 0.5606], ["S", "2i", 0.4752, 0.5115, 0.7187], ["S", "2i", 0.4915, 0.9874, 0.3064]], "relaxed_in": "r²SCAN+rVV10", "starting_structure": "a calculated one from the Alexandria database"}, "ground_state": {"method": "r²SCAN+rVV10", "program": "our DFT code", "energy_above_hull_meV_per_atom": 0, "magnetic_order": "ferromagnetic", "kind_of_order_is_decided_in_this_method": false}, "notes_on_the_results": {"notes": ["Part of Pu 6d lies far down, among the s bands, which pull its lower mark down to −13.3 eV, and can pull its centre too, which comes out at −5.25 eV, so neither is given as a value.", "Part of Si 3p lies far down, among the s bands, which pull its lower mark down to −13.0 eV, and can pull its centre too, which comes out at −7.37 eV, so neither is given as a value.", "The highest energy at which Cs 5p holds most of the states is −8.21 eV, and the next band begins 0.80 eV above that.", "The remaining notes are on the crystal's structure and ground state.", "The crystal's relaxation began in space group P2_1/m with 14 atoms in the primitive cell, and didn't keep that symmetry.", "The ground state's moments on plutonium are the spins alone, without the orbital moments that spin–orbit coupling brings. The real moments on plutonium, and their order, may be quite different, or they may vanish.", "The magnetic order is undecided, since an order that lay near or below parallel spins in rougher runs has no final run on this structure."]}, "run_times": {"this_property": ["Our DFT code, r²SCAN+rVV10 single point with density of states (28 atoms, 60 k-points, 315-point k-mesh for the density of states, spin-polarised): 11 min on 16 vCPUs (Intel Xeon)."]}}